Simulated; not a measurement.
{"formula": "Li6CaCeO6", "space_group": "P-31c", "property": "orbital make-up of the electronic states", "method": {"name": "r²SCAN, with Löwdin's projections of the states", "program": "our DFT code", "known_error": "In our tests on 61 crystals, our DFT code and VASP agreed within 0.05 eV on a centre and 1 point on a share nine times in ten, but another choice of orbitals often changes a share by 10 to 60% of itself, and typically moves a centre by 0.1 eV, or by 0.3 for an early metal's d and 0.7 for a metal's p."}, "notes": ["Our DFT code projects the states on free atoms' orbitals, made orthogonal by Löwdin's method, and our own script averages over energy, so counts and shares are approximate.", "A shell's centre is the mean energy of the middle 80% of its filled states, over all its element's atoms, and its marks are the means around their 10% and 90% points. Its count includes its share of the bonds, so a formally empty shell has one too.", "What a shell has below the lowest energy that is counted, as in the 2s bands of N, O and F, is left out, so its count can be short.", "Energies are from the valence-band top, and states are counted down to −12 eV. A shell may have gaps between its marks, so its centre is a mean and needn't be a level. Weight in a distant band can pull a mark far out, and the centre too.", "The shares of the highest filled and the lowest empty state are means over any states that are degenerate with them. Those within 0.3 eV can differ, since a flatter band nearby can outweigh that state.", "The rest of the states lies in shells that aren't named, such as most elements' outer s, or in no orbital, as between the atoms. Most metals' empty p shells aren't projected on, so their neighbours' counts and shares take in part of that weight.", "The empty d shell of Ca is projected on for the shares, and not for the counts.", "The d shells of Ca and Ce are wide enough to take in part of the neighbours' states, so their weight in the filled states can be too high.", "These states are calculated without spin–orbit coupling, which would split Ce 4f.", "The remaining notes are on the crystal's structure and ground state.", "The gap in r²SCAN is typically 20 to 30% too narrow, by our tests."], "values": {"filled_shells": {"Ce 5d": {"electrons_per_atom": 1.6, "centre_eV": -2.02, "lower_mark_eV": -2.5, "upper_mark_eV": -1.2}, "Ce 4f": {"electrons_per_atom": 0.9, "centre_eV": -0.67, "lower_mark_eV": -1.6, "upper_mark_eV": -0.1}, "O 2p": {"electrons_per_atom": 5.2, "centre_eV": -1.14, "lower_mark_eV": -2.2, "upper_mark_eV": -0.2}}, "shares_within_0.3_eV_of_the_valence_band_top_percent": {"O 2p": 87, "Ce 4f": 6, "Ca 3d": 1, "the rest": 6}, "shares_within_0.3_eV_of_the_conduction_band_bottom_percent": {"Ce 4f": 97, "O 2p": 2}, "shares_of_the_highest_filled_state_percent": {"O 2p": 86, "Ce 4f": 7, "Ca 3d": 1, "the rest": 6}, "shares_of_the_lowest_empty_state_percent": {"Ce 4f": 99}}, "structure": {"cell": {"a": 5.798, "c": 10.649}, "sites": [["Li", "12i", 0.0594, 0.3684, 0.5638], ["Ca", "2a", 0, 0, 0.25], ["Ce", "2c", "1/3", "2/3", 0.25], ["O", "12i", 0.042, 0.3459, 0.3818]], "relaxed_in": "r²SCAN", "starting_structure": "a calculated one from the Materials Project"}, "ground_state": {"method": "r²SCAN", "program": "our DFT code", "energy_above_hull_meV_per_atom": 44, "magnetic_order": "none"}, "run_times": {"this_property": ["Our DFT code, r²SCAN single point with density of states, 2 runs (28 atoms, 75 k-points, 726-point k-mesh for the density of states): 22 to 23 s each on 16 vCPUs (Intel Xeon).", "Of these, the runs added for the analysis of the shells (methods run: r²SCAN) used 6.1 vCPU-minutes.", "Of these, the runs added for the analysis of the band edges (methods run: r²SCAN) used 5.9 vCPU-minutes.", "A calculation may also rest on runs that weren't added for it."]}}